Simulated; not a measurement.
{"material": "amorphous Sb₃₃Ge₃₁Se₃₆", "nominal_atomic_percent": {"Ge": 31.0, "Sb": 33.0, "Se": 36.0}, "how_its_cells_were_made": "A learned potential (a NEP) cooled 6 melts of about 100 atoms (starting temperature 1200 K) at 0.7 K/ps, under 0.3 GPa, and another, PET-MAD, annealed them. VASP, in r²SCAN+rVV10 without spin, then relaxed each glass's atoms and volume at 0 K. The melts were cooled under a load, which was chosen to bring six trial glasses near their measured densities. So fast a quench leaves more disorder than a real glass has, and the composition may really crystallise or unmix.", "cell": "Number 4 of 6. One cell's values scatter about the glass's.", "atoms_in_the_cell": {"Ge": 32, "Sb": 34, "Se": 37}, "structure": {"method": "A learned potential's quench, last relaxed in r²SCAN+rVV10 by our DFT code.", "cubic_cell_side_angstrom": 14.368, "positions_angstrom": {"Ge": [[3.79, 3.85, 6.42], [5.93, 11.74, 6.73], [13.84, 13.23, 10.9], [5.9, 10.04, 3.71], [8.26, 12.28, 6.37], [4.79, 9.85, 1.52], [9.76, 8.43, 2.15], [11.44, 7.21, 13.32], [13.89, 4.57, 11.33], [0.35, 0.78, 4.68], [10.07, 4.52, 1.22], [13.43, 6.75, 10.19], [1.49, 11.0, 1.11], [11.55, 13.18, 4.62], [0.49, 11.31, 4.32], [12.9, 5.17, 13.51], [1.73, 9.06, 8.6], [13.94, 9.09, 7.48], [9.44, 5.28, 4.52], [5.32, 13.65, 8.18], [2.86, 5.05, 4.48], [10.84, 7.6, 6.67], [2.59, 3.19, 13.12], [0.47, 2.89, 6.0], [8.05, 10.08, 9.19], [8.0, 13.23, 1.77], [4.98, 2.59, 12.92], [0.08, 14.31, 1.62], [8.07, 0.2, 5.45], [3.27, 10.92, 9.36], [7.19, 0.82, 10.72], [13.46, 2.14, 8.86]], "Sb": [[6.03, 5.05, 7.31], [5.74, 7.76, 5.24], [6.55, 6.63, 2.72], [10.12, 10.91, 5.15], [6.39, 13.21, 13.81], [10.96, 7.79, 10.81], [0.92, 2.13, 11.29], [10.35, 0.23, 1.68], [5.52, 9.64, 8.32], [7.11, 4.05, 3.89], [12.82, 10.67, 10.79], [10.37, 1.22, 4.43], [10.99, 1.3, 11.28], [2.66, 13.3, 8.1], [10.34, 11.92, 11.61], [6.81, 4.43, 13.68], [12.71, 9.36, 14.31], [8.38, 10.74, 2.82], [2.67, 8.36, 0.94], [4.48, 12.2, 4.57], [13.41, 0.61, 12.92], [3.53, 11.35, 12.09], [4.88, 6.72, 9.26], [6.47, 1.58, 7.19], [4.11, 8.53, 12.74], [1.5, 2.71, 1.12], [3.89, 3.67, 2.43], [9.1, 6.79, 0.11], [2.91, 7.74, 4.74], [8.84, 5.72, 10.13], [0.59, 5.44, 0.81], [8.04, 2.81, 1.45], [4.49, 5.97, 0.85], [2.11, 13.84, 10.78]], "Se": [[8.69, 8.08, 8.01], [2.49, 10.75, 5.66], [4.41, 1.74, 5.46], [12.17, 12.68, 2.35], [8.51, 10.06, 11.53], [3.78, 12.02, 1.21], [12.31, 10.64, 8.25], [4.57, 0.66, 14.29], [11.36, 4.81, 3.2], [6.1, 13.1, 10.4], [11.65, 3.29, 14.27], [8.94, 4.02, 12.19], [1.1, 11.26, 13.1], [8.79, 1.42, 9.14], [12.07, 8.91, 2.38], [10.03, 5.21, 6.78], [13.65, 13.25, 5.91], [1.98, 14.14, 3.37], [6.73, 6.86, 11.16], [9.14, 7.72, 4.39], [1.91, 3.24, 7.87], [6.62, 14.15, 3.52], [2.58, 7.16, 7.32], [5.36, 2.37, 10.58], [13.25, 1.68, 3.02], [1.1, 8.02, 10.67], [8.13, 0.6, 12.91], [13.29, 6.76, 7.79], [11.84, 3.59, 10.21], [6.26, 9.37, 14.07], [9.1, 12.14, 8.61], [12.2, 14.31, 9.27], [0.49, 4.72, 4.5], [2.07, 5.55, 12.96], [13.71, 9.22, 5.17], [12.59, 2.79, 6.69], [10.92, 11.28, 14.05]]}}, "density": {"method": "The volume that VASP's r²SCAN+rVV10 gave after the learned potential's quench.", "known_error": "It was about 4% under the measured density in 32 chalcogenide glasses and films.", "g_per_cm3": 5.25}, "thermal_conductivity": {"method": "Calculated by the harmonic theory of Allen and Feldman, in r²SCAN+rVV10 without spin, by our plane-wave PAW DFT code. That relaxed the cell's atoms again at its volume, to 0.003 eV/Å, and found its force constants by perturbation theory, at 300 eV and Γ. They were interpolated to 4×4×4 wavevectors. The long-ranged forces of the Born charges are left out in this cell, where the filled and empty levels at that k-point, which may be a defect's, lie within 0.5 eV, and the levels there are smeared by 0.05 eV. A mode's diffusivity sums its couplings to the others by the heat flux, and we gave that sum's delta function a Gaussian's standard deviation of 0.37 meV, which is four spacings of the lower half of the modes. The modes have Bose–Einstein statistics, and the structure is frozen at every temperature. Anharmonicity, the long free paths of sound waves, any electrons' heat and a film's interfaces are left out.", "known_error": "It usually reads low, and it failed its check on changes. For about 35 chalcogenide glasses and films at room temperature, it gave a median of about 0.75 of the measured value, and 0.6 to 1.15 for eight in ten. Most bulk selenides read about 0.7, as did Ge₂Sb₂Te₅, the best-measured film, while one laboratory's films and two Te-rich glasses mostly read high. It followed the changes among bulk Ge–Ga–Se glasses, but among like tellurides it did worse than assuming none. Other temperatures are unchecked, and many such glasses soften or crystallise below 600 K.", "at_300_k_w_per_m_k": 0.161, "along_x_y_and_z_at_300_k_w_per_m_k": [0.172, 0.154, 0.156], "by_temperature_w_per_m_k": {"100 K": 0.148, "150 K": 0.155, "200 K": 0.158, "250 K": 0.16, "300 K": 0.161, "400 K": 0.161, "500 K": 0.162, "600 K": 0.162}}, "run_times": ["r²SCAN+rVV10 relaxation, perturbation theory and Allen–Feldman sums in our DFT code (103 atoms): 1,003 s on 16 vCPUs (AMD EPYC)."]}